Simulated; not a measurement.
{"material": "amorphous Sc₀.₇La₀.₃O₁.₅ on GaN", "family": "amorphous insulators on GaN and silicon carbide", "design": {"channel": "GaN", "host": "Sc", "guest": "La", "share": 0.3, "nitrogen": 0}, "what": "one periodic stack of amorphous Sc₀.₇La₀.₃O₁.₅ and GaN(0001), with two interfaces", "formula": "Ga120La12Sc28H18N120O69", "method": "Quenched from the melt with the learned potential PET-MAD, and partly relaxed in r²SCAN with the channel's inner planes held. The barriers use this stack's line-up, HSE06 edges for the channel, and dielectric-dependent PBE0 edges for the vibrating glass. The channel is two mirrored halves, whose backs are capped with hydrogen and face each other across a gap.", "check_against_measurements": {"summary": "Barriers for holes were compared with 18 photoemission values from three groups, mostly of simple oxides on GaN. A change of insulator within one group's values was 0.63 eV off, against 1.03 eV for predicting no change, but among the metal oxides alone it was hardly better than predicting no change. Barriers for electrons failed the same check (1.6 eV off, no better than no change), and oxynitrides, the interface's own dipole and the other properties are unchecked.", "properties": {"barrier for holes": {"bar": "missed, with an error in a change of 0.63 eV, where 0.5 was allowed and predicting no change gives 1.03", "least_change_taken_as_resolved": "0.65 eV"}}, "failed": {"barrier for electrons": "an error in a change of 1.63 eV, against a bar of 0.50 and 1.60 for predicting no change"}}, "known_limit": "Against 12 measured cases on GaN and SiC, ten of this method's conduction edges were within about 0.8 eV, as often high as low. MgO's was about 3 eV too low, and that of an oxide of Al and Ti 1.5 eV too high. So a change in the barrier for electrons between insulators was no better than predicting none.", "caveats": ["By our own rule, a cell is partly crystallised if its cations' strongest Bragg peak is over half a perfect crystal's. Glassy ones have 0.15 to 0.4 of it, and some lie between.", "The hybrid's gaps of these glasses can miss those of real films by about 2 eV either way. Silica's is 9.9 eV against a measured 8.9 (Afanas'ev and Stesmans, 2000), and MgO's barriers on GaN are 2.3 eV for holes and 0.1 for electrons, against a measured 1.2 and 2.8 (Supardan and colleagues, 2019)."], "quench_ps": 13.8, "partly_crystallised": false, "strongest_bragg_peak_of_the_cations": 0.283, "barriers_ev": {"electrons": 1.586, "holes": 0.999}, "r2scan_gap_at_one_k_point_ev": 2.277, "largest_force_left_ev_angstrom": 0.115, "structure_from_learned_potential": {"lattice_angstrom": [[9.567, 5.524, 0.0], [-9.567, 5.524, 0.0], [0.0, 0.0, 44.845]], "sites_fractional": [["Ga", 0.9998, 0.4978, 0.6251], ["Ga", 0.1645, 0.8286, 0.6268], ["Ga", 0.9985, 0.9962, 0.6246], ["Ga", 0.1662, 0.3328, 0.6229], ["Ga", 0.333, 0.664, 0.6241], ["Ga", 0.3341, 0.1647, 0.6243], ["Ga", 0.5028, 0.4977, 0.6253], ["Ga", 0.6693, 0.8331, 0.6263], ["Ga", 0.4997, 0.9974, 0.6248], ["Ga", 0.6658, 0.3315, 0.6255], ["Ga", 0.8329, 0.6642, 0.6281], ["Ga", 0.8322, 0.1633, 0.6256], ["N", 0.1661, 0.6637, 0.6109], ["N", 0.3309, 0.9954, 0.6116], ["N", 0.1663, 0.1641, 0.6108], ["N", 0.3361, 0.4987, 0.6107], ["N", 0.5016, 0.8314, 0.6113], ["N", 0.5002, 0.3311, 0.6108], ["N", 0.67, 0.6673, 0.6118], ["N", 0.8334, 0.9984, 0.6111], ["N", 0.6653, 0.1649, 0.6111], ["N", 0.8329, 0.4991, 0.612], ["N", 0.9988, 0.8288, 0.6121], ["N", 0.9974, 0.3306, 0.6108], ["Ga", 0.1664, 0.6665, 0.5676], ["Ga", 0.3327, 0.9989, 0.5678], ["Ga", 0.1666, 0.166, 0.5673], ["Ga", 0.3343, 0.5002, 0.5673], ["Ga", 0.5008, 0.8333, 0.5677], ["Ga", 0.5003, 0.3333, 0.5675], ["Ga", 0.6679, 0.6672, 0.5682], ["Ga", 0.8331, 0.9998, 0.5677], ["Ga", 0.6666, 0.1667, 0.5677], ["Ga", 0.8332, 0.5004, 0.5682], ["Ga", 0.9996, 0.832, 0.5683], ["Ga", 0.9991, 0.333, 0.5674], ["N", 0.0, 0.5, 0.5535], ["N", 0.1667, 0.8333, 0.5535], ["N", 0.0, 0.0, 0.5535], ["N", 0.1667, 0.3333, 0.5535], ["N", 0.3333, 0.6667, 0.5535], ["N", 0.3333, 0.1667, 0.5535], ["N", 0.5, 0.5, 0.5535], ["N", 0.6667, 0.8333, 0.5535], ["N", 0.5, 0.0, 0.5535], ["N", 0.6667, 0.3333, 0.5535], ["N", 0.8333, 0.6667, 0.5535], ["N", 0.8333, 0.1667, 0.5535], ["Ga", 0.0, 0.5, 0.5098], ["Ga", 0.1667, 0.8333, 0.5098], ["Ga", 0.0, 0.0, 0.5098], ["Ga", 0.1667, 0.3333, 0.5098], ["Ga", 0.3333, 0.6667, 0.5098], ["Ga", 0.3333, 0.1667, 0.5098], ["Ga", 0.5, 0.5, 0.5098], ["Ga", 0.6667, 0.8333, 0.5098], ["Ga", 0.5, 0.0, 0.5098], ["Ga", 0.6667, 0.3333, 0.5098], ["Ga", 0.8333, 0.6667, 0.5098], ["Ga", 0.8333, 0.1667, 0.5098], ["N", 0.1667, 0.6667, 0.4956], ["N", 0.3333, 1.0, 0.4956], ["N", 0.1667, 0.1667, 0.4956], ["N", 0.3333, 0.5, 0.4956], ["N", 0.5, 0.8333, 0.4956], ["N", 0.5, 0.3333, 0.4956], ["N", 0.6667, 0.6667, 0.4956], ["N", 0.8333, 1.0, 0.4956], ["N", 0.6667, 0.1667, 0.4956], ["N", 0.8333, 0.5, 0.4956], ["N", 0.0, 0.8333, 0.4956], ["N", 1.0, 0.3333, 0.4956], ["Ga", 0.1667, 0.6667, 0.4519], ["Ga", 0.3333, 1.0, 0.4519], ["Ga", 0.1667, 0.1667, 0.4519], ["Ga", 0.3333, 0.5, 0.4519], ["Ga", 0.5, 0.8333, 0.4519], ["Ga", 0.5, 0.3333, 0.4519], ["Ga", 0.6667, 0.6667, 0.4519], ["Ga", 0.8333, 1.0, 0.4519], ["Ga", 0.6667, 0.1667, 0.4519], ["Ga", 0.8333, 0.5, 0.4519], ["Ga", 0.0, 0.8333, 0.4519], ["Ga", 1.0, 0.3333, 0.4519], ["N", 0.0, 0.5, 0.4376], ["N", 0.1667, 0.8333, 0.4376], ["N", 0.0, 0.0, 0.4376], ["N", 0.1667, 0.3333, 0.4376], ["N", 0.3333, 0.6667, 0.4376], ["N", 0.3333, 0.1667, 0.4376], ["N", 0.5, 0.5, 0.4376], ["N", 0.6667, 0.8333, 0.4376], ["N", 0.5, 0.0, 0.4376], ["N", 0.6667, 0.3333, 0.4376], ["N", 0.8333, 0.6667, 0.4376], ["N", 0.8333, 0.1667, 0.4376], ["Ga", 0.0, 0.5, 0.394], ["Ga", 0.1667, 0.8333, 0.394], ["Ga", 0.0, 0.0, 0.394], ["Ga", 0.1667, 0.3333, 0.394], ["Ga", 0.3333, 0.6667, 0.394], ["Ga", 0.3333, 0.1667, 0.394], ["Ga", 0.5, 0.5, 0.394], ["Ga", 0.6667, 0.8333, 0.394], ["Ga", 0.5, 0.0, 0.394], ["Ga", 0.6667, 0.3333, 0.394], ["Ga", 0.8333, 0.6667, 0.394], ["Ga", 0.8333, 0.1667, 0.394], ["N", 0.1667, 0.6667, 0.3797], ["N", 0.3333, 1.0, 0.3797], ["N", 0.1667, 0.1667, 0.3797], ["N", 0.3333, 0.5, 0.3797], ["N", 0.5, 0.8333, 0.3797], ["N", 0.5, 0.3333, 0.3797], ["N", 0.6667, 0.6667, 0.3797], ["N", 0.8333, 1.0, 0.3797], ["N", 0.6667, 0.1667, 0.3797], ["N", 0.8333, 0.5, 0.3797], ["N", 0.0, 0.8333, 0.3797], ["N", 1.0, 0.3333, 0.3797], ["H", 0.3333, 1.0, 0.357], ["H", 0.1667, 0.1667, 0.357], ["H", 0.3333, 0.5, 0.357], ["H", 0.5, 0.8333, 0.357], ["H", 0.6667, 0.6667, 0.357], ["H", 0.6667, 0.1667, 0.357], ["H", 0.8333, 0.5, 0.357], ["H", 0.0, 0.8333, 0.357], ["H", 1.0, 0.3333, 0.357], ["Ga", 0.0029, 0.4999, 0.9995], ["Ga", 0.1673, 0.8351, 0.0082], ["Ga", 0.0018, 0.003, 0.0007], ["Ga", 0.165, 0.3303, 0.9999], ["Ga", 0.3432, 0.6779, 0.9982], ["Ga", 0.3352, 0.1721, 0.001], ["Ga", 0.5021, 0.5002, 0.0008], ["Ga", 0.674, 0.832, 0.9994], ["Ga", 0.502, 0.0071, 1.0], ["Ga", 0.6678, 0.3372, 0.9989], ["Ga", 0.8348, 0.6654, 0.9988], ["Ga", 0.8268, 0.1606, 0.0007], ["N", 0.1711, 0.6686, 0.0137], ["N", 0.334, 0.0026, 0.0149], ["N", 0.1675, 0.1677, 0.0152], ["N", 0.3321, 0.5031, 0.0128], ["N", 0.5088, 0.8415, 0.0135], ["N", 0.5014, 0.3347, 0.0154], ["N", 0.67, 0.6661, 0.0147], ["N", 0.8352, 0.9995, 0.015], ["N", 0.6665, 0.1713, 0.0147], ["N", 0.8375, 0.5013, 0.0137], ["N", 0.9993, 0.8333, 0.0147], ["N", 0.9982, 0.3307, 0.0139], ["Ga", 0.1673, 0.6646, 0.0584], ["Ga", 0.3356, 0.0023, 0.059], ["Ga", 0.1668, 0.1671, 0.0583], ["Ga", 0.3332, 0.5002, 0.0571], ["Ga", 0.5017, 0.8345, 0.0573], ["Ga", 0.501, 0.334, 0.0582], ["Ga", 0.6672, 0.6668, 0.0579], ["Ga", 0.8331, 0.9998, 0.0581], ["Ga", 0.667, 0.168, 0.0579], ["Ga", 0.8334, 0.4998, 0.0573], ["Ga", 0.9976, 0.833, 0.0588], ["Ga", 0.9996, 0.3325, 0.0576], ["N", 0.0, 0.5, 0.0722], ["N", 0.1667, 0.8333, 0.0722], ["N", 0.0, 0.0, 0.0722], ["N", 0.1667, 0.3333, 0.0722], ["N", 0.3333, 0.6667, 0.0722], ["N", 0.3333, 0.1667, 0.0722], ["N", 0.5, 0.5, 0.0722], ["N", 0.6667, 0.8333, 0.0722], ["N", 0.5, 0.0, 0.0722], ["N", 0.6667, 0.3333, 0.0722], ["N", 0.8333, 0.6667, 0.0722], ["N", 0.8333, 0.1667, 0.0722], ["Ga", 0.0, 0.5, 0.1158], ["Ga", 0.1667, 0.8333, 0.1158], ["Ga", 0.0, 0.0, 0.1158], ["Ga", 0.1667, 0.3333, 0.1158], ["Ga", 0.3333, 0.6667, 0.1158], ["Ga", 0.3333, 0.1667, 0.1158], ["Ga", 0.5, 0.5, 0.1158], ["Ga", 0.6667, 0.8333, 0.1158], ["Ga", 0.5, 0.0, 0.1158], ["Ga", 0.6667, 0.3333, 0.1158], ["Ga", 0.8333, 0.6667, 0.1158], ["Ga", 0.8333, 0.1667, 0.1158], ["N", 0.1667, 0.6667, 0.1301], ["N", 0.3333, 1.0, 0.1301], ["N", 0.1667, 0.1667, 0.1301], ["N", 0.3333, 0.5, 0.1301], ["N", 0.5, 0.8333, 0.1301], ["N", 0.5, 0.3333, 0.1301], ["N", 0.6667, 0.6667, 0.1301], ["N", 0.8333, 1.0, 0.1301], ["N", 0.6667, 0.1667, 0.1301], ["N", 0.8333, 0.5, 0.1301], ["N", 0.0, 0.8333, 0.1301], ["N", 1.0, 0.3333, 0.1301], ["Ga", 0.1667, 0.6667, 0.1737], ["Ga", 0.3333, 1.0, 0.1737], ["Ga", 0.1667, 0.1667, 0.1737], ["Ga", 0.3333, 0.5, 0.1737], ["Ga", 0.5, 0.8333, 0.1737], ["Ga", 0.5, 0.3333, 0.1737], ["Ga", 0.6667, 0.6667, 0.1737], ["Ga", 0.8333, 1.0, 0.1737], ["Ga", 0.6667, 0.1667, 0.1737], ["Ga", 0.8333, 0.5, 0.1737], ["Ga", 0.0, 0.8333, 0.1737], ["Ga", 1.0, 0.3333, 0.1737], ["N", 0.0, 0.5, 0.188], ["N", 0.1667, 0.8333, 0.188], ["N", 0.0, 0.0, 0.188], ["N", 0.1667, 0.3333, 0.188], ["N", 0.3333, 0.6667, 0.188], ["N", 0.3333, 0.1667, 0.188], ["N", 0.5, 0.5, 0.188], ["N", 0.6667, 0.8333, 0.188], ["N", 0.5, 0.0, 0.188], ["N", 0.6667, 0.3333, 0.188], ["N", 0.8333, 0.6667, 0.188], ["N", 0.8333, 0.1667, 0.188], ["Ga", 0.0, 0.5, 0.2317], ["Ga", 0.1667, 0.8333, 0.2317], ["Ga", 0.0, 0.0, 0.2317], ["Ga", 0.1667, 0.3333, 0.2317], ["Ga", 0.3333, 0.6667, 0.2317], ["Ga", 0.3333, 0.1667, 0.2317], ["Ga", 0.5, 0.5, 0.2317], ["Ga", 0.6667, 0.8333, 0.2317], ["Ga", 0.5, 0.0, 0.2317], ["Ga", 0.6667, 0.3333, 0.2317], ["Ga", 0.8333, 0.6667, 0.2317], ["Ga", 0.8333, 0.1667, 0.2317], ["N", 0.1667, 0.6667, 0.2459], ["N", 0.3333, 1.0, 0.2459], ["N", 0.1667, 0.1667, 0.2459], ["N", 0.3333, 0.5, 0.2459], ["N", 0.5, 0.8333, 0.2459], ["N", 0.5, 0.3333, 0.2459], ["N", 0.6667, 0.6667, 0.2459], ["N", 0.8333, 1.0, 0.2459], ["N", 0.6667, 0.1667, 0.2459], ["N", 0.8333, 0.5, 0.2459], ["N", 0.0, 0.8333, 0.2459], ["N", 1.0, 0.3333, 0.2459], ["H", 0.3333, 1.0, 0.2687], ["H", 0.1667, 0.1667, 0.2687], ["H", 0.3333, 0.5, 0.2687], ["H", 0.5, 0.8333, 0.2687], ["H", 0.6667, 0.6667, 0.2687], ["H", 0.6667, 0.1667, 0.2687], ["H", 0.8333, 0.5, 0.2687], ["H", 0.0, 0.8333, 0.2687], ["H", 1.0, 0.3333, 0.2687], ["O", 0.6508, 0.3512, 0.9584], ["Sc", 0.5015, 0.654, 0.6891], ["O", 0.5071, 0.5062, 0.9601], ["O", 0.2366, 0.5434, 0.8875], ["O", 0.9696, 0.5373, 0.8625], ["O", 0.0372, 0.6294, 0.7794], ["O", 0.3749, 0.7114, 0.9579], ["Sc", 0.9437, 0.9251, 0.8067], ["La", 0.6348, 0.2503, 0.7589], ["O", 0.6612, 0.3294, 0.6673], ["Sc", 0.3049, 0.7241, 0.8671], ["Sc", 0.2648, 0.4924, 0.8068], ["Sc", 0.0565, 0.3878, 0.8713], ["O", 0.8459, 0.6694, 0.9576], ["O", 0.7014, 0.4715, 0.7792], ["O", 0.7887, 0.9342, 0.8998], ["O", 0.5134, 0.8502, 0.8673], ["O", 0.3363, 0.5006, 0.7119], ["O", 0.9889, 0.7668, 0.7305], ["O", 0.8331, 0.4763, 0.7183], ["O", 0.9047, 0.7206, 0.8172], ["La", 0.3386, 0.3556, 0.7451], ["O", 0.4649, 0.5553, 0.7826], ["Sc", 0.6606, 0.9971, 0.6927], ["O", 0.0134, 0.9952, 0.96], ["O", 0.0238, 0.4944, 0.9587], ["O", 0.9975, 0.3407, 0.7167], ["Sc", 0.2137, 0.964, 0.8756], ["Sc", 0.6608, 0.49, 0.695], ["O", 0.7035, 0.8325, 0.9587], ["Sc", 0.8292, 0.3195, 0.6905], ["O", 0.1678, 0.4185, 0.7671], ["Sc", 0.0408, 0.6558, 0.8256], ["O", 0.8073, 0.1442, 0.9597], ["O", 0.1498, 0.3076, 0.958], ["O", 0.646, 0.6519, 0.7186], ["O", 0.6071, 0.4614, 0.8452], ["Sc", 0.9676, 0.3029, 0.9419], ["Sc", 0.9852, 0.0568, 0.8752], ["La", 0.4503, 0.9586, 0.8218], ["La", 0.3942, 0.3324, 0.8747], ["O", 0.1576, 0.7983, 0.6676], ["O", 0.6568, 0.1633, 0.7133], ["O", 0.9637, 0.1106, 0.7891], ["O", 0.161, 0.329, 0.664], ["O", 0.119, 0.1577, 0.7254], ["O", 0.5895, 0.3491, 0.9036], ["Sc", 0.8608, 0.6582, 0.7705], ["Sc", 0.3294, 0.8221, 0.6905], ["O", 0.0674, 0.4073, 0.8257], ["O", 0.4325, 0.2458, 0.784], ["Sc", 0.0316, 0.4745, 0.7527], ["O", 0.5188, 0.5539, 0.9], ["O", 0.3303, 0.6569, 0.6657], ["O", 0.209, 0.826, 0.8416], ["Sc", 0.8659, 0.8471, 0.9329], ["Sc", 0.9992, 0.6491, 0.6945], ["La", 0.5897, 0.7916, 0.7595], ["Sc", 0.9588, 0.1731, 0.7461], ["O", 0.3237, 0.1293, 0.9047], ["O", 0.1639, 0.6464, 0.7183], ["O", 0.8134, 0.6651, 0.9031], ["O", 0.8058, 0.8084, 0.7724], ["Sc", 0.4942, 0.1858, 0.9349], ["O", 0.5135, 0.3168, 0.7198], ["O", 0.6921, 0.1373, 0.829], ["Sc", 0.7098, 0.0181, 0.8653], ["O", 0.1047, 0.0373, 0.845], ["O", 0.4965, 0.0332, 0.9594], ["O", 0.9274, 0.3742, 0.9053], ["O", 0.3414, 0.9842, 0.7155], ["O", 0.3232, 0.68, 0.8228], ["Sc", 0.5346, 0.4386, 0.8037], ["O", 0.5298, 0.5117, 0.6658], ["O", 0.491, 0.9895, 0.6666], ["O", 0.0488, 0.9514, 0.904], ["La", 0.0108, 0.6266, 0.9159], ["O", 0.4742, 0.9411, 0.7741], ["Sc", 0.4793, 0.155, 0.6912], ["O", 0.8394, 0.6577, 0.6704], ["La", 0.8676, 0.8573, 0.7053], ["O", 0.221, 0.8029, 0.8986], ["O", 0.335, 0.1777, 0.9603], ["O", 0.3321, 0.1671, 0.6659], ["La", 0.3349, 0.5199, 0.9332], ["O", 0.8115, 0.9183, 0.8407], ["La", 0.7009, 0.695, 0.8641], ["Sc", 0.9025, 0.2225, 0.8123], ["O", 0.8101, 0.1536, 0.6663], ["O", 0.7898, 0.0012, 0.7281], ["La", 0.217, 0.8655, 0.7557], ["O", 0.4977, 0.8172, 0.7138], ["O", 0.9973, 0.4879, 0.667], ["O", 0.6712, 0.8375, 0.668], ["O", 0.9137, 0.1866, 0.8596], ["La", 0.594, 0.93, 0.932], ["Sc", 0.1701, 0.1308, 0.933], ["Sc", 0.1637, 0.1679, 0.682], ["O", 0.3812, 0.1164, 0.8449], ["La", 0.7269, 0.3237, 0.8693], ["O", 0.3194, 0.3491, 0.8246], ["Sc", 0.1694, 0.4821, 0.6904], ["Sc", 0.2639, 0.1405, 0.8138], ["O", 0.6437, 0.1139, 0.8956], ["Sc", 0.6547, 0.5159, 0.9331], ["O", 0.132, 0.2432, 0.8984], ["O", 0.0054, 0.999, 0.6659], ["O", 0.1448, 0.9785, 0.7871], ["O", 0.8683, 0.2876, 0.7711]]}, "structure_after_r2scan": {"lattice_angstrom": [[9.567, 5.524, 0.0], [-9.567, 5.524, 0.0], [0.0, 0.0, 44.845]], "sites_fractional": [["Ga", 0.998, 0.4984, 0.6252], ["Ga", 0.163, 0.8288, 0.6267], ["Ga", 0.9969, 0.9965, 0.6249], ["Ga", 0.1646, 0.3334, 0.6231], ["Ga", 0.3313, 0.6645, 0.6241], ["Ga", 0.3323, 0.1653, 0.6243], ["Ga", 0.5013, 0.4983, 0.6253], ["Ga", 0.6678, 0.8336, 0.6264], ["Ga", 0.4981, 0.998, 0.6248], ["Ga", 0.664, 0.332, 0.6256], ["Ga", 0.8314, 0.6649, 0.6281], ["Ga", 0.8306, 0.1641, 0.6256], ["N", 0.1645, 0.6639, 0.6108], ["N", 0.3295, 0.996, 0.6115], ["N", 0.1646, 0.1646, 0.6109], ["N", 0.3346, 0.4991, 0.6108], ["N", 0.5001, 0.832, 0.6114], ["N", 0.4988, 0.3317, 0.6107], ["N", 0.6687, 0.6678, 0.6117], ["N", 0.8322, 0.9991, 0.6112], ["N", 0.6639, 0.1655, 0.6111], ["N", 0.8313, 0.4997, 0.612], ["N", 0.9975, 0.8296, 0.6121], ["N", 0.996, 0.3314, 0.6108], ["Ga", 0.1662, 0.6665, 0.5677], ["Ga", 0.3326, 0.999, 0.568], ["Ga", 0.1663, 0.1661, 0.5675], ["Ga", 0.3341, 0.5002, 0.5675], ["Ga", 0.5006, 0.8334, 0.5679], ["Ga", 0.5002, 0.3334, 0.5676], ["Ga", 0.6678, 0.6674, 0.5683], ["Ga", 0.833, 0.9999, 0.5679], ["Ga", 0.6664, 0.1668, 0.5678], ["Ga", 0.833, 0.5005, 0.5683], ["Ga", 0.9994, 0.8322, 0.5684], ["Ga", 0.9989, 0.3331, 0.5676], ["N", 0.0, 0.5, 0.5535], ["N", 0.1667, 0.8333, 0.5535], ["N", 0.0, 0.0, 0.5535], ["N", 0.1667, 0.3333, 0.5535], ["N", 0.3333, 0.6667, 0.5535], ["N", 0.3333, 0.1667, 0.5535], ["N", 0.5, 0.5, 0.5535], ["N", 0.6667, 0.8333, 0.5535], ["N", 0.5, 0.0, 0.5535], ["N", 0.6667, 0.3333, 0.5535], ["N", 0.8333, 0.6667, 0.5535], ["N", 0.8333, 0.1667, 0.5535], ["Ga", 0.0, 0.5, 0.5098], ["Ga", 0.1667, 0.8333, 0.5098], ["Ga", 0.0, 0.0, 0.5098], ["Ga", 0.1667, 0.3333, 0.5098], ["Ga", 0.3333, 0.6667, 0.5098], ["Ga", 0.3333, 0.1667, 0.5098], ["Ga", 0.5, 0.5, 0.5098], ["Ga", 0.6667, 0.8333, 0.5098], ["Ga", 0.5, 0.0, 0.5098], ["Ga", 0.6667, 0.3333, 0.5098], ["Ga", 0.8333, 0.6667, 0.5098], ["Ga", 0.8333, 0.1667, 0.5098], ["N", 0.1667, 0.6667, 0.4956], ["N", 0.3333, 1.0, 0.4956], ["N", 0.1667, 0.1667, 0.4956], ["N", 0.3333, 0.5, 0.4956], ["N", 0.5, 0.8333, 0.4956], ["N", 0.5, 0.3333, 0.4956], ["N", 0.6667, 0.6667, 0.4956], ["N", 0.8333, 1.0, 0.4956], ["N", 0.6667, 0.1667, 0.4956], ["N", 0.8333, 0.5, 0.4956], ["N", 0.0, 0.8333, 0.4956], ["N", 1.0, 0.3333, 0.4956], ["Ga", 0.1667, 0.6667, 0.4519], ["Ga", 0.3333, 1.0, 0.4519], ["Ga", 0.1667, 0.1667, 0.4519], ["Ga", 0.3333, 0.5, 0.4519], ["Ga", 0.5, 0.8333, 0.4519], ["Ga", 0.5, 0.3333, 0.4519], ["Ga", 0.6667, 0.6667, 0.4519], ["Ga", 0.8333, 1.0, 0.4519], ["Ga", 0.6667, 0.1667, 0.4519], ["Ga", 0.8333, 0.5, 0.4519], ["Ga", 0.0, 0.8333, 0.4519], ["Ga", 1.0, 0.3333, 0.4519], ["N", 0.0, 0.5, 0.4376], ["N", 0.1667, 0.8333, 0.4376], ["N", 0.0, 0.0, 0.4376], ["N", 0.1667, 0.3333, 0.4376], ["N", 0.3333, 0.6667, 0.4376], ["N", 0.3333, 0.1667, 0.4376], ["N", 0.5, 0.5, 0.4376], ["N", 0.6667, 0.8333, 0.4376], ["N", 0.5, 0.0, 0.4376], ["N", 0.6667, 0.3333, 0.4376], ["N", 0.8333, 0.6667, 0.4376], ["N", 0.8333, 0.1667, 0.4376], ["Ga", 0.0, 0.5, 0.394], ["Ga", 0.1667, 0.8333, 0.394], ["Ga", 0.0, 0.0, 0.394], ["Ga", 0.1667, 0.3333, 0.394], ["Ga", 0.3333, 0.6667, 0.394], ["Ga", 0.3333, 0.1667, 0.394], ["Ga", 0.5, 0.5, 0.394], ["Ga", 0.6667, 0.8333, 0.394], ["Ga", 0.5, 0.0, 0.394], ["Ga", 0.6667, 0.3333, 0.394], ["Ga", 0.8333, 0.6667, 0.394], ["Ga", 0.8333, 0.1667, 0.394], ["N", 0.1667, 0.6667, 0.3797], ["N", 0.3333, 1.0, 0.3797], ["N", 0.1667, 0.1667, 0.3797], ["N", 0.3333, 0.5, 0.3797], ["N", 0.5, 0.8333, 0.3797], ["N", 0.5, 0.3333, 0.3797], ["N", 0.6667, 0.6667, 0.3797], ["N", 0.8333, 1.0, 0.3797], ["N", 0.6667, 0.1667, 0.3797], ["N", 0.8333, 0.5, 0.3797], ["N", 0.0, 0.8333, 0.3797], ["N", 1.0, 0.3333, 0.3797], ["H", 0.3333, 1.0, 0.357], ["H", 0.1667, 0.1667, 0.357], ["H", 0.3333, 0.5, 0.357], ["H", 0.5, 0.8333, 0.357], ["H", 0.6667, 0.6667, 0.357], ["H", 0.6667, 0.1667, 0.357], ["H", 0.8333, 0.5, 0.357], ["H", 0.0, 0.8333, 0.357], ["H", 1.0, 0.3333, 0.357], ["Ga", 0.0035, 0.4981, 0.9984], ["Ga", 0.1676, 0.8355, 0.008], ["Ga", 0.001, 0.0025, 0.0011], ["Ga", 0.1659, 0.3314, 0.0001], ["Ga", 0.3432, 0.6785, 0.9983], ["Ga", 0.3338, 0.1712, 0.0015], ["Ga", 0.5017, 0.4999, 0.0006], ["Ga", 0.6738, 0.8322, 0.9995], ["Ga", 0.5016, 0.0078, 0.0], ["Ga", 0.6666, 0.3367, 0.9986], ["Ga", 0.8343, 0.6652, 0.9988], ["Ga", 0.8289, 0.1625, 0.9996], ["N", 0.1706, 0.6683, 0.0135], ["N", 0.3339, 0.0026, 0.0153], ["N", 0.1667, 0.1677, 0.0155], ["N", 0.3331, 0.5043, 0.013], ["N", 0.5087, 0.8421, 0.0136], ["N", 0.501, 0.3347, 0.0154], ["N", 0.6696, 0.6658, 0.0147], ["N", 0.8348, 0.0005, 0.0149], ["N", 0.6679, 0.1717, 0.0144], ["N", 0.8382, 0.5009, 0.0132], ["N", 0.9992, 0.833, 0.0148], ["N", 0.9987, 0.3309, 0.0139], ["Ga", 0.1671, 0.6644, 0.0581], ["Ga", 0.3355, 0.0022, 0.059], ["Ga", 0.1666, 0.1672, 0.0583], ["Ga", 0.3333, 0.5004, 0.0571], ["Ga", 0.5019, 0.8348, 0.0572], ["Ga", 0.501, 0.3341, 0.0581], ["Ga", 0.667, 0.6667, 0.0578], ["Ga", 0.8329, 0.0003, 0.0579], ["Ga", 0.6675, 0.1682, 0.0575], ["Ga", 0.8336, 0.4997, 0.0569], ["Ga", 0.9976, 0.8329, 0.0587], ["Ga", 0.9994, 0.3324, 0.0573], ["N", 0.0, 0.5, 0.0722], ["N", 0.1667, 0.8333, 0.0722], ["N", 0.0, 0.0, 0.0722], ["N", 0.1667, 0.3333, 0.0722], ["N", 0.3333, 0.6667, 0.0722], ["N", 0.3333, 0.1667, 0.0722], ["N", 0.5, 0.5, 0.0722], ["N", 0.6667, 0.8333, 0.0722], ["N", 0.5, 0.0, 0.0722], ["N", 0.6667, 0.3333, 0.0722], ["N", 0.8333, 0.6667, 0.0722], ["N", 0.8333, 0.1667, 0.0722], ["Ga", 0.0, 0.5, 0.1158], ["Ga", 0.1667, 0.8333, 0.1158], ["Ga", 0.0, 0.0, 0.1158], ["Ga", 0.1667, 0.3333, 0.1158], ["Ga", 0.3333, 0.6667, 0.1158], ["Ga", 0.3333, 0.1667, 0.1158], ["Ga", 0.5, 0.5, 0.1158], ["Ga", 0.6667, 0.8333, 0.1158], ["Ga", 0.5, 0.0, 0.1158], ["Ga", 0.6667, 0.3333, 0.1158], ["Ga", 0.8333, 0.6667, 0.1158], ["Ga", 0.8333, 0.1667, 0.1158], ["N", 0.1667, 0.6667, 0.1301], ["N", 0.3333, 1.0, 0.1301], ["N", 0.1667, 0.1667, 0.1301], ["N", 0.3333, 0.5, 0.1301], ["N", 0.5, 0.8333, 0.1301], ["N", 0.5, 0.3333, 0.1301], ["N", 0.6667, 0.6667, 0.1301], ["N", 0.8333, 1.0, 0.1301], ["N", 0.6667, 0.1667, 0.1301], ["N", 0.8333, 0.5, 0.1301], ["N", 0.0, 0.8333, 0.1301], ["N", 1.0, 0.3333, 0.1301], ["Ga", 0.1667, 0.6667, 0.1737], ["Ga", 0.3333, 1.0, 0.1737], ["Ga", 0.1667, 0.1667, 0.1737], ["Ga", 0.3333, 0.5, 0.1737], ["Ga", 0.5, 0.8333, 0.1737], ["Ga", 0.5, 0.3333, 0.1737], ["Ga", 0.6667, 0.6667, 0.1737], ["Ga", 0.8333, 1.0, 0.1737], ["Ga", 0.6667, 0.1667, 0.1737], ["Ga", 0.8333, 0.5, 0.1737], ["Ga", 0.0, 0.8333, 0.1737], ["Ga", 1.0, 0.3333, 0.1737], ["N", 0.0, 0.5, 0.188], ["N", 0.1667, 0.8333, 0.188], ["N", 0.0, 0.0, 0.188], ["N", 0.1667, 0.3333, 0.188], ["N", 0.3333, 0.6667, 0.188], ["N", 0.3333, 0.1667, 0.188], ["N", 0.5, 0.5, 0.188], ["N", 0.6667, 0.8333, 0.188], ["N", 0.5, 0.0, 0.188], ["N", 0.6667, 0.3333, 0.188], ["N", 0.8333, 0.6667, 0.188], ["N", 0.8333, 0.1667, 0.188], ["Ga", 0.0, 0.5, 0.2317], ["Ga", 0.1667, 0.8333, 0.2317], ["Ga", 0.0, 0.0, 0.2317], ["Ga", 0.1667, 0.3333, 0.2317], ["Ga", 0.3333, 0.6667, 0.2317], ["Ga", 0.3333, 0.1667, 0.2317], ["Ga", 0.5, 0.5, 0.2317], ["Ga", 0.6667, 0.8333, 0.2317], ["Ga", 0.5, 0.0, 0.2317], ["Ga", 0.6667, 0.3333, 0.2317], ["Ga", 0.8333, 0.6667, 0.2317], ["Ga", 0.8333, 0.1667, 0.2317], ["N", 0.1667, 0.6667, 0.2459], ["N", 0.3333, 1.0, 0.2459], ["N", 0.1667, 0.1667, 0.2459], ["N", 0.3333, 0.5, 0.2459], ["N", 0.5, 0.8333, 0.2459], ["N", 0.5, 0.3333, 0.2459], ["N", 0.6667, 0.6667, 0.2459], ["N", 0.8333, 1.0, 0.2459], ["N", 0.6667, 0.1667, 0.2459], ["N", 0.8333, 0.5, 0.2459], ["N", 0.0, 0.8333, 0.2459], ["N", 1.0, 0.3333, 0.2459], ["H", 0.3333, 1.0, 0.2687], ["H", 0.1667, 0.1667, 0.2687], ["H", 0.3333, 0.5, 0.2687], ["H", 0.5, 0.8333, 0.2687], ["H", 0.6667, 0.6667, 0.2687], ["H", 0.6667, 0.1667, 0.2687], ["H", 0.8333, 0.5, 0.2687], ["H", 0.0, 0.8333, 0.2687], ["H", 1.0, 0.3333, 0.2687], ["O", 0.6449, 0.3484, 0.9585], ["Sc", 0.4982, 0.6559, 0.689], ["O", 0.5043, 0.5037, 0.9601], ["O", 0.2491, 0.5355, 0.8849], ["O", 0.0299, 0.5728, 0.8641], ["O", 0.0288, 0.6314, 0.7786], ["O", 0.3752, 0.7139, 0.958], ["Sc", 0.941, 0.9283, 0.8067], ["La", 0.6303, 0.2574, 0.7588], ["O", 0.6575, 0.331, 0.6671], ["Sc", 0.2761, 0.7184, 0.8672], ["Sc", 0.2513, 0.4951, 0.8064], ["Sc", 0.0533, 0.3923, 0.871], ["O", 0.8435, 0.6701, 0.9578], ["O", 0.6914, 0.4778, 0.7784], ["O", 0.7728, 0.9239, 0.8988], ["O", 0.4882, 0.8488, 0.8607], ["O", 0.3321, 0.5037, 0.7118], ["O", 0.984, 0.7679, 0.7302], ["O", 0.8283, 0.4773, 0.7181], ["O", 0.9013, 0.7237, 0.8183], ["La", 0.3346, 0.3606, 0.7452], ["O", 0.4554, 0.5647, 0.7838], ["Sc", 0.6579, 0.0003, 0.6928], ["O", 0.0076, 0.9913, 0.9606], ["O", 0.0305, 0.4907, 0.9579], ["O", 0.9923, 0.3433, 0.7166], ["Sc", 0.2064, 0.9764, 0.8769], ["Sc", 0.6564, 0.4918, 0.6951], ["O", 0.7012, 0.8327, 0.9589], ["Sc", 0.8247, 0.3214, 0.6905], ["O", 0.1589, 0.4191, 0.7669], ["Sc", 0.0575, 0.6706, 0.8245], ["O", 0.8144, 0.1475, 0.9586], ["O", 0.1554, 0.3111, 0.9587], ["O", 0.6411, 0.6517, 0.7183], ["O", 0.604, 0.4638, 0.8447], ["Sc", 0.9724, 0.2993, 0.938], ["Sc", 0.9684, 0.0609, 0.8763], ["La", 0.4322, 0.9666, 0.8212], ["La", 0.3974, 0.3479, 0.8743], ["O", 0.1547, 0.7986, 0.6672], ["O", 0.6516, 0.1655, 0.7132], ["O", 0.9597, 0.1124, 0.789], ["O", 0.1573, 0.3301, 0.6641], ["O", 0.1176, 0.1646, 0.7256], ["O", 0.584, 0.346, 0.9038], ["Sc", 0.8561, 0.6625, 0.7714], ["Sc", 0.326, 0.8234, 0.6907], ["O", 0.0563, 0.3927, 0.8256], ["O", 0.4253, 0.2487, 0.7846], ["Sc", 0.0223, 0.4758, 0.7525], ["O", 0.5307, 0.5629, 0.9011], ["O", 0.3267, 0.6576, 0.6656], ["O", 0.2026, 0.8475, 0.8435], ["Sc", 0.8611, 0.8459, 0.933], ["Sc", 0.9953, 0.6519, 0.6943], ["La", 0.5826, 0.798, 0.7599], ["Sc", 0.9555, 0.1774, 0.7463], ["O", 0.3125, 0.1461, 0.9054], ["O", 0.1592, 0.6483, 0.7178], ["O", 0.8201, 0.6634, 0.9032], ["O", 0.8033, 0.8136, 0.7724], ["Sc", 0.4833, 0.1853, 0.9353], ["O", 0.5076, 0.3187, 0.7196], ["O", 0.6761, 0.1325, 0.8283], ["Sc", 0.6895, 0.0013, 0.8626], ["O", 0.0964, 0.0513, 0.8462], ["O", 0.495, 0.0358, 0.9597], ["O", 0.9166, 0.3817, 0.9043], ["O", 0.3366, 0.9857, 0.7152], ["O", 0.2624, 0.6728, 0.8209], ["Sc", 0.526, 0.4433, 0.8037], ["O", 0.5254, 0.5127, 0.6656], ["O", 0.4872, 0.9913, 0.6665], ["O", 0.039, 0.9583, 0.9043], ["La", 0.0118, 0.6304, 0.9173], ["O", 0.4604, 0.9292, 0.7739], ["Sc", 0.4747, 0.1559, 0.6912], ["O", 0.8356, 0.659, 0.6702], ["La", 0.8618, 0.8586, 0.7059], ["O", 0.2205, 0.8139, 0.9006], ["O", 0.3253, 0.17, 0.9612], ["O", 0.3284, 0.1684, 0.6655], ["La", 0.3368, 0.5256, 0.933], ["O", 0.8028, 0.9206, 0.8399], ["La", 0.7185, 0.6959, 0.863], ["Sc", 0.89, 0.2164, 0.8125], ["O", 0.8065, 0.1562, 0.6661], ["O", 0.7869, 0.0063, 0.7279], ["La", 0.2117, 0.8655, 0.7554], ["O", 0.4946, 0.8196, 0.7133], ["O", 0.9931, 0.4889, 0.6668], ["O", 0.6673, 0.839, 0.6679], ["O", 0.8907, 0.1865, 0.8605], ["La", 0.5938, 0.9335, 0.9325], ["Sc", 0.1598, 0.1355, 0.9344], ["Sc", 0.1608, 0.1696, 0.6823], ["O", 0.375, 0.1325, 0.8463], ["La", 0.7145, 0.3054, 0.8706], ["O", 0.3148, 0.3572, 0.8247], ["Sc", 0.1646, 0.4836, 0.6906], ["Sc", 0.2553, 0.1489, 0.8148], ["O", 0.6267, 0.1, 0.8951], ["Sc", 0.6531, 0.5159, 0.9326], ["O", 0.0868, 0.2406, 0.9034], ["O", 0.0029, 0.0012, 0.6661], ["O", 0.1424, 0.9788, 0.7888], ["O", 0.8611, 0.2887, 0.7712]]}, "definitions": "The barrier for holes is the channel's valence edge less the insulator's, and that for electrons is the insulator's conduction edge less the channel's. By our own rule, the glass's valence edge passes over one filled level for every 20 anions, which in oxides usually puts it 0.2 to 0.7 eV under the highest, and with nitrogen can put it further. Its conduction edge passes over up to as many empty levels that are spread over fewer than ten atoms.", "run_times": ["r²SCAN and HSE06 on the channel's crystal (4 atoms): 11 s on 16 vCPUs (Intel Xeon).", "melt, quench and vibrations of the glass with PET-MAD, 6 runs (100 atoms): 1,862 to 2,457 s each on 4 vCPUs (AMD EPYC).", "r²SCAN relaxation of the glass in the DFT code, 6 runs (100 atoms): 125 to 607 s each on 16 vCPUs (AMD EPYC, Intel Xeon).", "levels of the glass in the DFT code, once with HSE06 and twice with dielectric-dependent PBE0, 6 runs (100 atoms): 281 to 528 s each on 16 vCPUs (AMD EPYC).", "melt and quench of the insulator on the channel with PET-MAD, 10 runs (277 atoms): 1,142 to 1,616 s each on 16 vCPUs (AMD EPYC).", "r²SCAN relaxation of the stack in the DFT code, 10 runs (367 atoms): 373 to 1,009 s each on 16 vCPUs (AMD EPYC, Intel Xeon)."]}